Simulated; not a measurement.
{"formula": "K2Mo2O7", "space_group": "P-1", "property": "large polarons", "method": {"name": "r²SCAN, by Fröhlich's model and Feynman's solution of it, from the band masses, the Born charges and the vibrations at Γ", "program": "dft", "known_error": "In our tests on six simple semiconductors and halides, the electrons' coupling lay within 20% of the value that follows from measurements in five (listed by Devreese, arXiv:cond-mat/0004497) and was half of it in CuCl (whose measured phonon we took from memory), and holes, edges of d or f bands and compounds of Pb, Bi or Po weren't tested."}, "notes": ["Masses are in electron masses, at the polar phonons' energy from each band edge, and α is the Fröhlich coupling. The model leaves out short-range forces, which can trap a carrier whatever its α.", "Here k is in the reciprocal vectors of the cell that is given.", "The remaining notes are on the crystal's structure and ground state.", "In a wide-gap oxide of Ti, V, Nb, Ta, Mo or W, the gap in r²SCAN is typically 0 to 15% below the measured edge of absorption, by our tests."], "structure": {"cell": {"a": 6.979, "b": 7.244, "c": 7.56, "alpha": 82.08, "beta": 68.34, "gamma": 85.66}, "sites": [["K", "2i", 0.1943, 0.3374, 0.3445], ["K", "2i", 0.2612, 0.8805, 0.0641], ["Mo", "2i", 0.2531, 0.4121, 0.8074], ["Mo", "2i", 0.3269, 0.8497, 0.5535], ["O", "2i", 0.0109, 0.5901, 0.1492], ["O", "2i", 0.1183, 0.9608, 0.7107], ["O", "2i", 0.2136, 0.708, 0.4531], ["O", "2i", 0.3232, 0.2703, 0.9814], ["O", "2i", 0.3511, 0.6494, 0.7665], ["O", "2i", 0.3789, 0.3142, 0.593], ["O", "2i", 0.4431, 0.0312, 0.3579]], "relaxed_in": "r²SCAN", "starting_structure": "a measured one from the Crystallography Open Database"}, "values": {"electron_frohlich_coupling": 9.75, "electron_polaron_binding_meV": null, "electron_polaron_mass_m_e": null, "hole_frohlich_coupling": 13.9, "hole_polaron_binding_meV": null, "hole_polaron_mass_m_e": null, "mean_longitudinal_polar_phonon_meV": 42}, "ground_state": {"method": "r²SCAN", "program": "dft", "energy_above_hull_meV_per_atom": 0, "magnetic_order": "none"}, "notes_on_the_results": {"notes": ["ε∞ is 3.14 and ε₀ is 10.4, and 1/ε∞ − 1/ε₀, as a mean over directions, is 0.219. The longitudinal polar modes that screen most lie between 15 and 116 meV. One mean stands for them only roughly.", "Electrons, at a point near k = (0.52, 0.32, 0.39): the conductivity mass is 5.8, and α uses ⟨√m⟩² = 4.9. Summed over the polar modes, α is 9.75, and with a mean phonon of 40 meV the length √(ħ/2mω) is 4.4 Å. The polaron is bound by 523 meV, and its mass is 770. With the band's anisotropy, the coupling adds to the polaron's mass, to first order, as α = 11.53 would in a round band. By direction and band, the masses run from about 2.5 to 23 or more, so one mass stands for them only roughly. The polaron's binding and mass count as no value, since so strongly coupled a carrier may well trap itself and hop, which a large polaron's model doesn't describe. Many carriers would lie further from the edge than the band was followed, so the conductivity mass and the polaron's mass are rough.", "Holes, at the zone-boundary point k = (0.5, 0.5, 0.5): the conductivity mass is 11, and α uses ⟨√m⟩² = 11. Summed over the polar modes, α is 13.87, and with a mean phonon of 42 meV the length √(ħ/2mω) is 2.9 Å. The polaron is bound by 975 meV, and its mass is 8300. With the band's anisotropy, the coupling adds to the polaron's mass, to first order, as α = 17.67 would in a round band. By direction and band, the masses run from about 3.8 to 26 or more, so one mass stands for them only roughly. The polaron's binding and mass count as no value, since so strongly coupled a carrier may well trap itself and hop, which a large polaron's model doesn't describe. Many carriers would lie further from the edge than the band was followed, so the conductivity mass and the polaron's mass are rough.", "Each band within 0.12 eV of an edge is calculated out to 0.4 Å⁻¹ from it, and interpolated smoothly between the calculated directions. The conductivity mass is from the carriers' mean squared speed in those bands, by Boltzmann's weights. Their kT is set to two fifths of the phonons' energy, so that a parabolic band's current would be carried at that energy.", "For the coupling and the range of masses, a band is taken as a parabola in each direction, which understates α and the polaron's mass where it flattens further out. Where it doesn't reach the phonons' energy, the parabola is fitted where it comes nearest to that, and is rough. In the coupling, a split-off band counts by its Boltzmann factor at 300 K, or is left out if it's over 0.04 eV away and flat in some direction. A polaron's mass is the conductivity mass times the factor that Feynman's whole solution gives for the ellipsoid that best fits its band."]}, "run_times": {"this_property": ["r²SCAN DFPT Γ-point phonons, permittivity and Born charges with their ground state (22 atoms, 36 k-points, further k-points of its own for the field's response): 40 s on 16 vCPUs (AMD EPYC).", "r²SCAN single point with band energies, 2 runs (22 atoms, 36 k-points): 21 s (bands at 189 k-points) and 30 s (bands at 393 k-points) on 16 vCPUs (AMD EPYC).", "r²SCAN single point with band energies (22 atoms, 36 k-points, bands at 1 k-point): 15 s on 4 vCPUs (AMD EPYC).", "Together these used 25 vCPU-minutes."]}}